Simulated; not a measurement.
{"series": "Knocking Si, kicked with any ligands of its own, off α-quartz SiO₂(0001) with 9.7 geminal silanols per nm², along the normal, after a modification (OH replaced by F)", "what_changes": "the coverage, and with it the site", "about": "These values are gathered from the members' own records, and the series may have further members that aren't given here. A pair of members is compared in the methods that have both. The methods disagree on it if two put it in opposite orders, each by more than any stated margin, and it's otherwise too close to tell if one is within that margin. Signs are counted likewise. A percentage is null where the mean size is within the margin. Agreement between methods doesn't show that they're right.", "quantities": [{"quantity": "the least kick that takes it off, in eV", "methods_and_checks": ["Molecular dynamics in r²SCAN in VASP, on few k-points, with each threshold found to within 3%. Where surfaces are compared, each has one site, chosen for its few bonds to the host, and beside a foreign atom if any is. It needn't be the easiest site. A group's atoms all get the same velocity, and the threshold for a recoil of just one of them could be quite different. A sample was searched again in other functionals. Three thresholds in r²SCAN were checked against electron-beam damage. A threshold's largest part is the energy to free an atom, which was checked by 24 elements' cohesive energies, without zero-point or spin–orbit terms. In r²SCAN those are a mean of 0.36 eV (6%) off, and the differences between elements 0.51 eV (25%), of which 94% have the right sign. The three thresholds meet the marks that were set beforehand, and those differences miss theirs, of 20%. Neither check has a surface of this sort, so it's unchecked."], "members": [{"member": "none: Si(OH)₂ from atom 84, with 2 bonds to O", "note": "SiO(OH)₂ leaves. Its own record lists doubts.", "r²SCAN": 16.6}, {"member": "9 in the cell, or 6.3 per nm²: SiF₂ from atom 116, with 2 bonds to O", "note": "SiF₂O leaves. Its own record lists doubts.", "r²SCAN": 17.3}]}, {"quantity": "the frozen removal energy, in eV", "methods_and_checks": ["In VASP, on few k-points. The energy to take the kicked atoms far away with every atom frozen, theirs and the slab's, as single points on the r²SCAN structure. The slab and the free atoms are each neutral, and each the lowest that a few starting spins led to. The other methods start from r²SCAN's electronic states, and only rVV10 has long-range dispersion. Nothing relaxes, so it's more than a desorption energy. It can't be measured."], "members": [{"member": "none: Si(OH)₂ from atom 84, with 2 bonds to O", "note": "Its own record lists doubts.", "r²SCAN": 11.96, "r²SCAN+rVV10": 12.28, "PBEsol": 11.95, "RPBE": 10.3, "HSE06": 11.65}, {"member": "9 in the cell, or 6.3 per nm²: SiF₂ from atom 116, with 2 bonds to O", "note": "Its own record lists doubts.", "r²SCAN": 10.5, "r²SCAN+rVV10": 10.75, "PBEsol": 10.43, "RPBE": 9.24, "HSE06": 10.23}], "agreement": {"margin": 0.1, "all methods": {"on_each_member's_sign": {"agree": 2, "disagree": 0}, "on_each_pair's_order": {"agree": 1, "disagree": 0}}, "r²SCAN+rVV10 against r²SCAN": {"on_each_member's_sign": {"agree": 2, "disagree": 0}, "on_each_pair's_order": {"agree": 1, "disagree": 0}, "mean_difference": 0.285, "mean_absolute_difference_as_percent_of_the_mean_size": 2.5, "mean_absolute_difference_in_changes_between_members_as_percent_of_their_mean_size": 4.8}, "PBEsol against r²SCAN": {"on_each_member's_sign": {"agree": 2, "disagree": 0}, "on_each_pair's_order": {"agree": 1, "disagree": 0}, "mean_difference": -0.04, "mean_absolute_difference_as_percent_of_the_mean_size": 0.4, "mean_absolute_difference_in_changes_between_members_as_percent_of_their_mean_size": 4.1}, "RPBE against r²SCAN": {"on_each_member's_sign": {"agree": 2, "disagree": 0}, "on_each_pair's_order": {"agree": 1, "disagree": 0}, "mean_difference": -1.46, "mean_absolute_difference_as_percent_of_the_mean_size": 13.0, "mean_absolute_difference_in_changes_between_members_as_percent_of_their_mean_size": 27.4}, "HSE06 against r²SCAN": {"on_each_member's_sign": {"agree": 2, "disagree": 0}, "on_each_pair's_order": {"agree": 1, "disagree": 0}, "mean_difference": -0.29, "mean_absolute_difference_as_percent_of_the_mean_size": 2.6, "mean_absolute_difference_in_changes_between_members_as_percent_of_their_mean_size": 2.7}}}]}